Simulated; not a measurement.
{"material": "amorphous Al₄₅B₃₉Si₁₆ oxynitride with 46% N", "nominal_atomic_percent": {"Al": 19.7, "B": 17.07, "N": 25.86, "O": 30.36, "Si": 7.0}, "how_its_cells_were_made": "The learned potential PET-MAD-S 1.6 cooled 6 melts of about 100 atoms (starting temperature 3600 to 4200 K) at 100 to 120 K/ps, with its pressure corrected to DFT's, to 45% of their starting temperature, and then to 300 K in a few ps. VASP, in r²SCAN+rVV10 without spin, then relaxed each glass's atoms and volume at 0 K. Springs kept the hot anions from pairing. So fast a quench leaves more disorder than a real glass has, and the composition may really crystallise or unmix.", "caution": "Some of these results are doubtful; see the notes after them.", "cell": "Number 6 of 6. One cell's values scatter about the glass's.", "atoms_in_the_cell": {"Al": 21, "B": 18, "N": 27, "O": 32, "Si": 7}, "structure": {"method": "A learned potential's quench, last relaxed in r²SCAN+rVV10 by our DFT code.", "cubic_cell_side_angstrom": 10.698, "positions_angstrom": {"Al": [[5.1, 6.66, 6.07], [3.68, 6.66, 1.16], [9.76, 10.38, 5.79], [5.98, 0.29, 5.6], [10.19, 6.61, 0.17], [3.85, 2.34, 5.1], [0.99, 8.35, 5.65], [9.21, 4.8, 6.73], [6.72, 5.62, 0.07], [6.13, 3.72, 5.95], [3.14, 7.91, 3.94], [1.0, 5.23, 7.97], [8.56, 7.64, 9.18], [2.83, 4.41, 0.19], [6.19, 8.31, 4.45], [6.17, 5.98, 3.06], [0.54, 5.88, 4.85], [8.27, 4.21, 4.42], [8.53, 7.18, 4.9], [9.61, 1.68, 3.12], [8.1, 1.99, 7.14]], "B": [[7.91, 8.25, 2.39], [2.99, 0.12, 8.84], [1.1, 2.65, 1.42], [5.91, 8.08, 1.1], [6.18, 4.26, 8.76], [9.08, 10.23, 2.93], [10.18, 9.57, 10.04], [0.24, 4.43, 10.62], [9.97, 7.3, 6.86], [1.25, 7.37, 2.55], [3.65, 4.33, 6.94], [1.65, 0.6, 5.92], [0.1, 2.35, 6.94], [7.98, 2.82, 9.84], [4.69, 2.18, 0.57], [3.1, 10.55, 4.12], [7.57, 7.52, 7.18], [2.57, 2.1, 7.44]], "N": [[7.47, 7.34, 3.38], [0.3, 5.43, 9.65], [7.36, 8.54, 8.15], [3.3, 3.04, 6.69], [5.62, 5.51, 9.14], [7.98, 3.52, 6.13], [9.42, 5.57, 4.95], [3.18, 6.11, 10.23], [1.22, 7.46, 4.02], [8.63, 2.58, 0.38], [10.17, 0.19, 10.09], [1.34, 1.6, 6.87], [8.82, 6.63, 7.53], [2.82, 0.8, 5.03], [1.24, 3.45, 0.25], [5.1, 9.87, 6.8], [4.23, 7.39, 7.62], [0.61, 6.69, 6.72], [5.18, 1.03, 0.94], [4.77, 7.11, 4.26], [6.9, 7.29, 5.95], [10.11, 8.25, 9.89], [8.96, 3.28, 3.08], [9.44, 0.21, 4.11], [5.55, 6.69, 1.36], [0.0, 3.77, 7.21], [9.71, 8.44, 5.93]], "O": [[6.54, 4.71, 4.29], [1.65, 4.7, 4.26], [7.28, 0.36, 6.91], [1.87, 2.76, 2.53], [9.72, 1.4, 6.62], [3.4, 10.4, 10.05], [0.3, 7.04, 1.69], [3.06, 1.46, 8.55], [7.15, 8.64, 1.32], [4.71, 4.93, 6.23], [2.62, 7.61, 2.16], [5.98, 3.4, 7.76], [4.96, 8.9, 0.56], [2.83, 8.58, 5.71], [8.78, 0.45, 1.87], [8.24, 6.55, 10.49], [2.96, 5.08, 7.91], [5.98, 10.49, 9.37], [3.41, 9.65, 3.32], [0.08, 1.7, 1.62], [8.15, 1.99, 8.83], [7.29, 4.78, 1.6], [0.85, 10.2, 5.74], [3.05, 5.04, 1.91], [2.64, 9.86, 7.91], [5.57, 2.01, 5.38], [7.2, 3.98, 9.75], [6.35, 10.0, 4.26], [4.23, 3.31, 0.18], [3.94, 3.46, 3.82], [9.09, 8.9, 2.68], [9.91, 4.77, 0.94]], "Si": [[4.93, 10.43, 10.63], [8.65, 3.87, 1.55], [2.63, 4.07, 3.17], [6.41, 9.92, 7.92], [9.54, 1.14, 0.54], [3.71, 8.91, 7.09], [4.06, 6.19, 8.82]]}}, "density": {"method": "The volume that VASP's r²SCAN+rVV10 gave after the learned potential's quench.", "known_error": "It was 4% from the measured density (root mean square) in 45 oxide glasses and dense films.", "g_per_cm3": 2.51}, "thermal_conductivity": {"method": "Calculated by the harmonic theory of Allen and Feldman, in r²SCAN+rVV10 without spin, by our plane-wave PAW DFT code. That relaxed the cell's atoms again at its volume, to 0.003 eV/Å, and found its force constants by perturbation theory, at 500 eV and Γ. They were interpolated to 4×4×4 wavevectors, with the long-ranged forces of the Born charges. A mode's diffusivity sums its couplings to the others by the heat flux, and we gave that sum's delta function a Gaussian's standard deviation of 1.7 meV, which is four spacings of the lower half of the modes. The modes have Bose–Einstein statistics, and the structure is frozen at every temperature. Anharmonicity, the long free paths of sound waves, any electrons' heat and a film's interfaces are left out.", "known_error": "It usually reads low, and it failed its check on films. For about 55 bulk oxide glasses at room temperature, it gave a median 0.8 of the measured value, and 0.65 to 1.1 for eight in ten. About a quarter of those were measured as diffusivities, which we multiplied by our own heat capacities. For 19 oxide and nitride films the median was 0.8 too, but that range was 0.5 to 1.6, and it predicted the changes between one laboratory's films no better than assuming none. In–Zn and In–Ga–Zn oxides read 0.45 to 0.75, and no oxide of Hf or Zr could be checked. Other temperatures are nearly unchecked, and the cold values can be much lower still, as Si₃N₄'s was at 100 K.", "at_300_k_w_per_m_k": 0.935, "along_x_y_and_z_at_300_k_w_per_m_k": [0.881, 1.07, 0.856], "by_temperature_w_per_m_k": {"100 K": 0.378, "150 K": 0.581, "200 K": 0.735, "250 K": 0.849, "300 K": 0.935, "400 K": 1.05, "500 K": 1.12, "600 K": 1.16}}, "dielectric_response": {"method": "Perturbation theory in r²SCAN+rVV10 by our DFT code, on a shifted 2×2×2 mesh, with the ions' part from the harmonic modes at Γ. One soft mode can dominate that part in a cell.", "known_error": "These weren't themselves checked against measurements. In 356 oxide cells both constants were a median 2% above those of a method in VASP, whose static constant erred by about 25% against measured oxides. That one was 1.6 to 1.8 times too high for five of nine films with much La or Zr, and only 0.4 to 0.6 of the four highest measured constants, those of Nb₂O₅, SrTa₂O₆, LaLuO₃ and a bismuth borate.", "electronic_dielectric_constant": 3.02, "static_dielectric_constant": 6.7, "mean_born_charges_e": {"Al": 2.66, "B": 2.01, "N": -2.11, "O": -1.81, "Si": 3.26}}, "notes_on_the_results": {"caution": ["In this cell, as last relaxed in r²SCAN+rVV10 by our DFT code, boron has only two neighbours within 2 Å at 3 of 18 sites. The learned potential's fast quench often leaves such atoms, which a real glass needn't have. In r²SCAN+rVV10, cells with them typically have a harmonic mode at 1,800 to 2,100 cm⁻¹, which cells without them lack."]}, "run_times": ["r²SCAN+rVV10 relaxation, perturbation theory with a field and Allen–Feldman sums in our DFT code (105 atoms): 416 s on 16 vCPUs (AMD EPYC)."]}